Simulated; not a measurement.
{"formula": "Zr6CoRh2", "space_group": "Amm2", "property": "magnetic ground state among collinear orders", "method": {"name": "r²SCAN", "program": "dft", "known_error": "On metals of V to Ni other than oxides and halides in our tests, it told rightly whether a magnet has a net moment or is an antiferromagnet in 82 of 96, made strong magnets' net moments 14% too large on average, and gave moments to 13 of 22 that have no magnetic order. Its competing phases and elements may have used any of our builds. Put on one zero, their energies agreed within 0.13 meV per atom in nine of ten, but about one magnetic run in fifty ended in another state."}, "notes": ["r²SCAN puts the magnetic metals Cr, Fe and Co too low in energy beside many of their compounds, so one that has been made can seem unstable, most of all where that element is among its competing phases."], "structure": {"cell": {"a": 3.382, "b": 14.117, "c": 7.313}, "sites": [["Zr", "2a", 0, 0, 0], ["Zr", "2b", 0.5, 0, 0.3577], ["Zr", "4d", 0, 0.1869, 0.3328], ["Zr", "4e", 0.5, 0.1307, 0.6978], ["Co", "2a", 0, 0, 0.6299], ["Rh", "4e", 0.5, 0.1606, 0.0479]], "relaxed_in": "r²SCAN", "starting_structure": "a calculated one from the Alexandria database"}, "values": {"magnetic_order": "none", "kind_of_order_is_decided_in_this_method": true, "net_moment_μB_per_formula_unit": 0.0}, "ground_state": {"method": "r²SCAN", "program": "dft", "energy_above_hull_meV_per_atom": 63}, "notes_on_the_results": {"notes": ["No lower state came from starting with parallel or opposed spins."]}}